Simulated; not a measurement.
{"step": "MoO2Cl2* → MoO2Cl* + Cl*", "covered_by": "NH*, 8 in the cell, or 7.1 a nm²", "face": "Mo(110)", "about": "Part of a network of reactions for the thermal atomic layer deposition of Mo on itself. The slab was cut from the crystal at rev-vdW-DF2's lattice (a = 3.149 Å), and is 6.7 Å thick, with its lowest 50% of atoms held. In rev-vdW-DF2's tests of this slab with Cl, CO and an adatom, a finer k-mesh than the energies' moved an energy of adsorption by up to 0.03 eV (1.5%), a wider cell (where the site was the same) by 0.02 eV (0.8%), and more held layers by 0.02 eV (0.9%), where the percentages are of those energies' mean size. ", "method": "Plane-wave PAW DFT in our DFT code. rev-vdW-DF2 made the structures and vibrations, from starts that learned potentials proposed, and r²SCAN+rVV10, optB88-vdW and RPBE are single points on those structures. optB88-vdW is close kin to rev-vdW-DF2, so their agreement shows little. RPBE has no dispersion, so it binds large fragments too weakly, to the slab and to each other. A star marks what is adsorbed. Energies are electronic, with no zero-point energy unless they say so. PET-MAD ran with D3 dispersion. The slab is Mo64, with its lowest 32 atoms held, in a cell of 1.12 nm² by 22.5 Å, with a dipole correction. Its k-mesh is 2×2 shifted for structures and 3×3 for energies, which are extrapolated from a Gaussian smearing of 0.2 eV. Each energy had a search for lower electronic states. rev-vdW-DF2's also tested for a magnet, and the other methods have spin only where it found one. In a bond or a structure the slab's atoms are marked (s) and the layer's (l), and z is from the slab's highest atom under the layer alone. Atoms count as bonded within 1.22 times the sum of their covalent radii plus 0.1 Å, and hollows of different stacking aren't told apart. Wavenumbers are with the slab held still, so by the reduced mass the stretch of a bond to one of its atoms is too low, by up to about half where that atom is much the lighter. The layer is held still too, so the stretch of a heavy atom's bond to one of its light atoms can be several times too low. The layer's copies are spectators, and whatever the equation names is added to them. Every structure has that same count, which stay whole on the slab but are arranged anew, and its energy is taken against the layer alone, as its own search arranged it, which needn't be the lowest way. What is added can squeeze the spectators into the rest of a small cell, which can cost more than on a wide face at this coverage. Only a metal atom that is added, bare or in a complex, may bond to spectators, and not if one of its ligands is their like. Any other bond to one counts as another species, and so as another step. Whether such a layer would form, or last at a process's temperature, isn't tested here. Each reactant and product is at its lowest found, in a cell of its own with the whole layer. But MoO2Cl2* was sought by landing the free molecule, so a lower form may lie behind a barrier. A path may pass through such a form, and the values still count from the given one.", "the_layer_alone_in_rev-vdW-DF2": {"copies_by_their_bonds": {"N to 3 Mo": 6, "N to 4 Mo": 2}}, "search": "The learned potential PET-MAD began 18 scans and 40 guesses with the bonds half made, tried tops in 96 further arrangements of the spectators, and refined the lowest. DFT tried 2 of its lowest paths, and a lower one may exist. Moves between sites, of the spectators too, are taken to be faster than the step.", "known_errors": ["Against 15 barriers of small molecules on Ru, Rh, Ir and NiAl, derived from measurements (three are those of functionals that match molecular beams, one of them RPBE), the mean absolute error was 0.41 eV (46% of the mean size) in rev-vdW-DF2, 0.50 (55%) in r²SCAN+rVV10, 0.35 (39%) in optB88-vdW and 0.16 (18%) in RPBE. On average rev-vdW-DF2 put the 7 from the gas 0.56 eV (77%) too low, the 5 splittings on the surface 0.29 eV (31%) too low and the 3 recombinations 0.28 eV (22%) too high. In rev-vdW-DF2, 29 differences between them of over 0.2 eV (0.87 on average) were 58% off, and 86% had the right sign. So rev-vdW-DF2 missed our pass mark (0.2 eV and 25%, with differences under 50% off and 85% right in sign). RPBE met it. Trends between faces are barely tested. No measured case had a halogen, a precursor or a large ligand, or was on Mo or a silicide.", "In all 26 whole reactions that were checked against tabulated enthalpies (of metal halides, carbonyls and RuO₄), all four methods put the way from the gaseous precursor to the film too far uphill, by a mean 1.6 to 1.9 eV a molecule (47% to 57% of the mean size). Their spread doesn't show this error, and how it's shared among the steps is unknown.", "That check is of clean faces. Among spectators only two values were checked, water's binding among O on Ru and CO's barrier to burning among O on Rh (with 0.44 of a layer, against the measured 0.5), and the mean absolute error was 0.18 eV (20% of the mean size) in rev-vdW-DF2, 0.33 (37%) in r²SCAN+rVV10, 0.18 (21%) in optB88-vdW and 0.27 (30%) in RPBE. These are too few for a pass.", "A lower arrangement may exist. A fragment that is no step's reactant has seldom had such a start.", "Of 161 random states and tops on covered faces, a search twice as long from another seed found one lower by over 0.1 eV for 29 (18%), by 1.12 eV at most, and only a higher one for 25. It found one for 1 of the 2 that had none.", "In 14 random cases with no spin in the narrower cells, VASP's r²SCAN+rVV10 gave the saddles' heights over their two ends within 0.008 eV of this program's on average (1.0% of their mean size), and 0.04 eV at worst."], "outcome": "The top is a saddle that was converged on DFT's forces, with a negative curvature along its mode. DFT relaxations from its two sides gave the structures before and after it. Those could stop at 0.05 eV/Å, so either may be a shelf and no true minimum.", "top_above_the_reactants_eV": {"covered": {"rev-vdW-DF2": 0.28, "r²SCAN+rVV10": 0.27, "optB88-vdW": 0.26, "RPBE": 0.18, "range": "0.10 eV, 40% of their mean size (0.02 eV without RPBE)"}}, "top_above_the_free_molecule_eV": {"covered": {"rev-vdW-DF2": -4.16, "r²SCAN+rVV10": -4.58, "optB88-vdW": -4.07, "RPBE": -1.92, "range": "2.66 eV, 72% of their mean size (0.51 eV without RPBE)", "signs": "agree"}, "clean": {"rev-vdW-DF2": -4.68, "r²SCAN+rVV10": -5.19, "optB88-vdW": -4.69, "RPBE": -2.68}}, "entrance": "PET-MAD pressed the molecule through the layer onto the slab and lifted it off in several ways, and DFT relaxed only the highest point of the lowest one or two, with the height of its centre held and springs that keep its bonds from stretching far, which can raise it. A point whose layer then moved by over 0.8 Å is passed over, so the easiest way in may be lower. It lay 4.3 Å from the slab, and at -0.72 eV against the free molecule in rev-vdW-DF2. So no clear barrier over the gas was seen, but the potential may hide one further in.", "rates": {"about": "By transition-state theory, at kT/h over the highest in free energy of the top and the two sides, with no tunnelling, diffusion or count of equivalent paths. Where two fragments meet, a constant is per site, and is to be multiplied by both coverages. The adsorbate's atoms vibrate harmonically on a rigid slab, with imaginary modes and those under 50 cm⁻¹ raised to that, which understates the entropy of what is loosely bound. They leave out the layer's own vibrations and the entropy of its arrangements. The products apart have no energy here, so no rise to them is counted.", "°C": [200, 300, 400], "forward": {"rev-vdW-DF2_zero_point_change_to_the_top_eV": -0.02, "rev-vdW-DF2_prefactor_over_the_top_at_300_°C_per_s": "7.3e+12", "log10_rate_constant_per_s": {"rev-vdW-DF2": [10.0, 10.5, 10.9], "r²SCAN+rVV10": [10.1, 10.6, 11.0], "optB88-vdW": [10.2, 10.7, 11.0], "RPBE": [11.1, 11.4, 11.7], "range": [1.1, 0.9, 0.8], "range_without_RPBE": [0.2, 0.2, 0.1]}}, "from_the_gas": {"about": "Of an ideal gas that is trapped at every collision, and then either leaves or takes this step, on 15 sites a nm². It assumes a free way to where the path begins, which may be a ready hole in the layer, so the real chance may be orders of magnitude lower.", "collisions_per_site_and_s_at_10_Pa": [5700.0, 5200.0, 4800.0], "log10_chance_per_collision_if_the_way_in_is_free": {"rev-vdW-DF2": [0.0, 0.0, 0.0], "r²SCAN+rVV10": [0.0, 0.0, 0.0], "optB88-vdW": [0.0, 0.0, 0.0], "RPBE": [0.0, 0.0, 0.0], "range": [0.0, 0.0, 0.0], "range_without_RPBE": [0.0, 0.0, 0.0]}}}, "in_rev-vdW-DF2": {"apart": {"MoO2Cl2*": "Mo to 4 Mo; Cl to 2 Mo; O to 3 Mo (×2)"}, "along_the_path": {"before": {"eV_against_the_top_on_the_structures_mesh": -0.29, "parting_Mo1–Cl2_Å": 2.53, "bonded": "Mo to 4 Mo; Cl to 2 Mo; O to 3 Mo (×2)"}, "top": {"eV_against_the_top_on_the_structures_mesh": 0.0, "parting_Mo1–Cl2_Å": 3.07, "bonded": "Mo to 4 Mo; Cl to 2 Mo; O to 3 Mo (×2)"}, "after": {"eV_against_the_top_on_the_structures_mesh": -0.26, "parting_Mo1–Cl2_Å": 3.78, "bonded": "Mo to 4 Mo; Cl to 3 Mo; O to 3 Mo (×2)"}}, "at_the_top": {"bonds_to_the_slab_Å": {"Mo1–Mo(s)": [2.52, 2.59, 2.84, 3.07], "Cl2–Mo(s)": [2.51, 2.89], "O4–Mo(s)": [2.1, 2.11, 2.21], "O5–Mo(s)": [2.1, 2.14, 2.25]}, "own_bonds_Å": {"Mo1–Cl3": 2.33, "Mo1–O4": 2.03, "Mo1–O5": 2.07}, "bader_charge_e": -2.36, "bader_charges_e": {"Mo1": 1.06, "Cl2": -0.62, "Cl3": -0.6, "O4": -1.11, "O5": -1.09}, "work_function_eV": {"the_layer_alone": 3.26, "with_it": 4.09}, "wavenumbers_cm-1": "97i 50 82 86 132 148 189 222 304 341 357 384 437 480 515", "to_the_nearest_spectators_Å": ["O5–N(l) 2.86", "Cl2–N(l) 3.14", "O4–N(l) 3.24"], "structure_Å": "Mo1 0.00 0.00 1.83; Cl2 2.90 -0.95 2.20; Cl3 -0.05 1.42 3.67; O4 0.19 -1.93 1.20; O5 -1.99 -0.10 1.27; Mo(s) 1.82 -1.11 -0.06; Mo(s) 0.88 1.43 -0.05; Mo(s) -0.99 -1.06 -0.32; Mo(s) -1.84 1.57 -0.06; Mo(s) 4.63 -1.40 -0.06; Mo(s) -0.01 -3.57 -0.08; Mo(s) -3.69 -0.67 -0.09; N(l) -3.13 2.52 1.22; N(l) 5.51 0.26 0.94; N(l) -0.46 -5.10 1.23"}}, "doubts": ["Some of these results are doubtful; see the notes after them."], "notes_on_the_results": {"doubts": ["In rev-vdW-DF2 1 of 6 starts of MoO2Cl2* didn't stay as they were. The lowest of those became MoO2Cl* + Cl*, 0.76 eV above the given state, which may be short-lived.", "On PET-MAD 7 of 56 starts of MoO2Cl2* broke up, so it may split where it reaches the slab, as most of those starts put it in a ready hole in the layer. Its state is only the lowest that stayed whole.", "On PET-MAD 51 of 64 starts of MoO2Cl2* on the clean face broke up, so it may split as it lands. Its state is only the lowest that stayed whole."]}, "run_times": ["a search for a fragment's layers with the learned potential PET-MAD (100 atoms): 1,037 s on 16 vCPUs (AMD EPYC).", "anneals by molecular dynamics, and relaxations with a learned potential, and not DFT (80 atoms): 88 s on one shared H100.", "relaxations with a learned potential, and not DFT (80 atoms): 1 s on one shared H100.", "rev-vdW-DF2 relaxation of a slab in our DFT code, 5 runs (80 atoms): 45 to 78 s each on 16 vCPUs (AMD EPYC).", "rev-vdW-DF2 single point on a slab in our DFT code, with a search for lower electronic states, 3 runs (80 to 85 atoms): 21 to 407 s each on 16 vCPUs (AMD EPYC).", "a search for a fragment's poses with the learned potential PET-MAD (69 atoms): 303 s on 16 vCPUs (AMD EPYC).", "a search for a step's saddles with the learned potential PET-MAD, 3 runs (69 to 85 atoms): 402 to 1,777 s each on 16 vCPUs (AMD EPYC).", "a search for a fragment's poses among spectators with the learned potential PET-MAD (85 atoms): 677 s on 16 vCPUs (AMD EPYC).", "rev-vdW-DF2 search for a saddle and its ends in our DFT code, with the learned potential PET-MAD choosing the steps (85 atoms): 1,133 s on 16 vCPUs (AMD EPYC).", "r²SCAN+rVV10 single point on a slab in our DFT code, with a search for lower electronic states, 2 runs (80 to 85 atoms): 154 to 192 s each on 16 vCPUs (AMD EPYC).", "optB88-vdW single point on a slab in our DFT code, with a search for lower electronic states, 2 runs (80 to 85 atoms): 39 to 67 s each on 16 vCPUs (AMD EPYC).", "RPBE single point on a slab in our DFT code, with a search for lower electronic states, 2 runs (80 to 85 atoms): 37 to 52 s each on 16 vCPUs (AMD EPYC).", "rev-vdW-DF2 force constants of an adsorbate by finite differences in our DFT code (85 atoms): 697 s on 16 vCPUs (AMD EPYC)."]}